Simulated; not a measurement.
{"series": "A molecule breaks one of a surface atom's bonds (the etchant: HCl; the proton's relay: none; the atom's end groups: (OCH₃); the atom's bonds to the solid: 3; the kind of bond: an end group's)", "what_changes": "the surface and its site", "about": "These values are gathered from the members' own records, and the series may have further members that aren't given here. A pair of members is compared in the methods that have both. The methods disagree on it if two put it in opposite orders, each by more than any stated margin, and it's otherwise too close to tell if one is within that margin. Signs are counted likewise. A percentage is null where the mean size is within the margin. Agreement between methods doesn't show that they're right.", "quantities": [{"quantity": "the barrier from the lowest earlier minimum on the surface to the saddle, in eV", "methods_and_checks": ["Plane-wave PAW DFT on slabs in VASP 6.6.1, with no zero-point terms. A learned potential proposed the structures, r²SCAN+rVV10 converged them, and any other method is a single point on those. Where 17 saddles from the same search were set against experiments, mostly for small molecules on silicon and metals, r²SCAN+rVV10's energy from the gas was off by 0.38 eV on average (70% of their mean size), and too low in 16. Against seven measured activation energies of eliminations from silanes, halodisilanes and germanes in the gas, r²SCAN+rVV10 with zero-point terms was off by 0.18 eV on average (8%), and missed our mark on the changes between like reactions (0.28 eV off, or about 100% of their mean size). On those molecules ωB97M-V (7%) and CCSD(T) (5%) met our marks. The highest step of one atom's removal didn't predict the measured activation energies of eight whole etches of Si and SiO₂, and missed our mark. Three of those, all by halogens or their atoms, had a stage for which no path to a stable product was found, and the other five were off by 0.8 eV on average (about 80%). These checks, and any counts of repeated searches, are from calculations in our DFT code, another code. The quickest 26 of 28 steps that were searched afresh in both codes had the same sort of outcome, though in one a search found only a part of the path. Their r²SCAN+rVV10 barriers and other energies differed by a mean 0.018 eV (under 2%), and by at most 0.05 eV but for two reaction energies (0.13 and 0.28 eV), whose searches probably found different products. The other 2 weren't compared. RPBE has no dispersion term, so can put a state that dispersion binds, as it does a large adsorbed molecule, far too high. The methods' agreement is therefore also counted without it. A value “on a cluster” is a hybrid's on the slab, corrected to the named method on a cluster that is cut from it, and so isn't independent of that hybrid's."], "members": [{"member": "α-cristobalite SiO₂(101) with 4.9 OCH₃ per nm²; site 1; (*O)₃Si(OCH₃); bond to OCH₃", "r²SCAN+rVV10": 1.28, "CCSD(T) on a cluster": 1.42, "HSE06-D3(BJ)": 1.33, "rev-vdW-DF2": 1.26, "RPBE": 1.63, "ωB97M-V on a cluster": 1.28}, {"member": "α-cristobalite SiO₂(101) with 4.9 single silanols per nm²; site 1; (*O)₃Si(OCH₃); bond to OCH₃", "r²SCAN+rVV10": 1.21, "CCSD(T) on a cluster": 1.3, "HSE06-D3(BJ)": 1.27, "rev-vdW-DF2": 1.17, "RPBE": 1.44, "ωB97M-V on a cluster": 1.16}, {"member": "β-Si₃N₄(0001) with 6.0 NH₂ and 6.0 NH per nm²; site 1; (*N)₂(*NH)Si(OCH₃); bond to OCH₃", "note": "Its own record lists a doubt. Its saddle is very loose, or another motion's. In its adsorbed complex a proton is shared or has passed to a base.", "r²SCAN+rVV10": 2.34, "CCSD(T) on a cluster": 2.55, "HSE06-D3(BJ)": 2.41, "rev-vdW-DF2": 2.15, "RPBE": 1.94, "ωB97M-V on a cluster": 2.4}], "agreement": {"margin": 0.03, "all methods but CCSD(T) on a cluster and RPBE and ωB97M-V on a cluster": {"on_each_member's_sign": {"agree": 3, "disagree": 0}, "on_each_pair's_order": {"agree": 3, "disagree": 0}}, "all methods": {"on_each_member's_sign": {"agree": 3, "disagree": 0}, "on_each_pair's_order": {"agree": 3, "disagree": 0}}, "HSE06-D3(BJ) against r²SCAN+rVV10": {"on_each_member's_sign": {"agree": 3, "disagree": 0}, "on_each_pair's_order": {"agree": 3, "disagree": 0}, "mean_difference": 0.06, "mean_absolute_difference_as_percent_of_the_mean_size": 3.7, "mean_absolute_difference_in_changes_between_members_as_percent_of_their_mean_size": 1.8}, "rev-vdW-DF2 against r²SCAN+rVV10": {"on_each_member's_sign": {"agree": 3, "disagree": 0}, "on_each_pair's_order": {"agree": 3, "disagree": 0}, "mean_difference": -0.0833, "mean_absolute_difference_as_percent_of_the_mean_size": 5.2, "mean_absolute_difference_in_changes_between_members_as_percent_of_their_mean_size": 15.0}, "CCSD(T) on a cluster against r²SCAN+rVV10": {"on_each_member's_sign": {"agree": 3, "disagree": 0}, "on_each_pair's_order": {"agree": 3, "disagree": 0}, "mean_difference": 0.147, "mean_absolute_difference_as_percent_of_the_mean_size": 9.1, "mean_absolute_difference_in_changes_between_members_as_percent_of_their_mean_size": 10.6}, "RPBE against r²SCAN+rVV10": {"on_each_member's_sign": {"agree": 3, "disagree": 0}, "on_each_pair's_order": {"agree": 3, "disagree": 0}, "mean_difference": 0.06, "mean_absolute_difference_as_percent_of_the_mean_size": 20.3, "mean_absolute_difference_in_changes_between_members_as_percent_of_their_mean_size": 66.4}, "ωB97M-V on a cluster against r²SCAN+rVV10": {"on_each_member's_sign": {"agree": 3, "disagree": 0}, "on_each_pair's_order": {"agree": 3, "disagree": 0}, "mean_difference": 0.00333, "mean_absolute_difference_as_percent_of_the_mean_size": 2.3, "mean_absolute_difference_in_changes_between_members_as_percent_of_their_mean_size": 9.7}}}, {"quantity": "the largest rise on the whole way from the reactants to the products, any desorption included, in eV", "methods_and_checks": ["Plane-wave PAW DFT on slabs in VASP 6.6.1, with no zero-point terms. A learned potential proposed the structures, r²SCAN+rVV10 converged them, and any other method is a single point on those. Where 17 saddles from the same search were set against experiments, mostly for small molecules on silicon and metals, r²SCAN+rVV10's energy from the gas was off by 0.38 eV on average (70% of their mean size), and too low in 16. Against seven measured activation energies of eliminations from silanes, halodisilanes and germanes in the gas, r²SCAN+rVV10 with zero-point terms was off by 0.18 eV on average (8%), and missed our mark on the changes between like reactions (0.28 eV off, or about 100% of their mean size). On those molecules ωB97M-V (7%) and CCSD(T) (5%) met our marks. The highest step of one atom's removal didn't predict the measured activation energies of eight whole etches of Si and SiO₂, and missed our mark. Three of those, all by halogens or their atoms, had a stage for which no path to a stable product was found, and the other five were off by 0.8 eV on average (about 80%). These checks, and any counts of repeated searches, are from calculations in our DFT code, another code. The quickest 26 of 28 steps that were searched afresh in both codes had the same sort of outcome, though in one a search found only a part of the path. Their r²SCAN+rVV10 barriers and other energies differed by a mean 0.018 eV (under 2%), and by at most 0.05 eV but for two reaction energies (0.13 and 0.28 eV), whose searches probably found different products. The other 2 weren't compared. RPBE has no dispersion term, so can put a state that dispersion binds, as it does a large adsorbed molecule, far too high. The methods' agreement is therefore also counted without it. A value “on a cluster” is a hybrid's on the slab, corrected to the named method on a cluster that is cut from it, and so isn't independent of that hybrid's."], "members": [{"member": "α-cristobalite SiO₂(101) with 4.9 OCH₃ per nm²; site 1; (*O)₃Si(OCH₃); bond to OCH₃", "r²SCAN+rVV10": 1.28, "CCSD(T) on a cluster": 1.42, "HSE06-D3(BJ)": 1.33, "rev-vdW-DF2": 1.26, "RPBE": 1.7, "ωB97M-V on a cluster": 1.28}, {"member": "α-cristobalite SiO₂(101) with 4.9 single silanols per nm²; site 1; (*O)₃Si(OCH₃); bond to OCH₃", "r²SCAN+rVV10": 1.21, "CCSD(T) on a cluster": 1.3, "HSE06-D3(BJ)": 1.27, "rev-vdW-DF2": 1.17, "RPBE": 1.44, "ωB97M-V on a cluster": 1.16}, {"member": "β-Si₃N₄(0001) with 6.0 NH₂ and 6.0 NH per nm²; site 1; (*N)₂(*NH)Si(OCH₃); bond to OCH₃", "note": "Its own record lists a doubt. Its saddle is very loose, or another motion's. In its adsorbed complex a proton is shared or has passed to a base.", "r²SCAN+rVV10": 2.34, "CCSD(T) on a cluster": 2.55, "HSE06-D3(BJ)": 2.41, "rev-vdW-DF2": 2.15, "RPBE": 1.94, "ωB97M-V on a cluster": 2.4}], "agreement": {"margin": 0.03, "all methods but CCSD(T) on a cluster and RPBE and ωB97M-V on a cluster": {"on_each_member's_sign": {"agree": 3, "disagree": 0}, "on_each_pair's_order": {"agree": 3, "disagree": 0}}, "all methods": {"on_each_member's_sign": {"agree": 3, "disagree": 0}, "on_each_pair's_order": {"agree": 3, "disagree": 0}}, "HSE06-D3(BJ) against r²SCAN+rVV10": {"on_each_member's_sign": {"agree": 3, "disagree": 0}, "on_each_pair's_order": {"agree": 3, "disagree": 0}, "mean_difference": 0.06, "mean_absolute_difference_as_percent_of_the_mean_size": 3.7, "mean_absolute_difference_in_changes_between_members_as_percent_of_their_mean_size": 1.8}, "rev-vdW-DF2 against r²SCAN+rVV10": {"on_each_member's_sign": {"agree": 3, "disagree": 0}, "on_each_pair's_order": {"agree": 3, "disagree": 0}, "mean_difference": -0.0833, "mean_absolute_difference_as_percent_of_the_mean_size": 5.2, "mean_absolute_difference_in_changes_between_members_as_percent_of_their_mean_size": 15.0}, "CCSD(T) on a cluster against r²SCAN+rVV10": {"on_each_member's_sign": {"agree": 3, "disagree": 0}, "on_each_pair's_order": {"agree": 3, "disagree": 0}, "mean_difference": 0.147, "mean_absolute_difference_as_percent_of_the_mean_size": 9.1, "mean_absolute_difference_in_changes_between_members_as_percent_of_their_mean_size": 10.6}, "RPBE against r²SCAN+rVV10": {"on_each_member's_sign": {"agree": 3, "disagree": 0}, "on_each_pair's_order": {"agree": 3, "disagree": 0}, "mean_difference": 0.0833, "mean_absolute_difference_as_percent_of_the_mean_size": 21.7, "mean_absolute_difference_in_changes_between_members_as_percent_of_their_mean_size": 72.6}, "ωB97M-V on a cluster against r²SCAN+rVV10": {"on_each_member's_sign": {"agree": 3, "disagree": 0}, "on_each_pair's_order": {"agree": 3, "disagree": 0}, "mean_difference": 0.00333, "mean_absolute_difference_as_percent_of_the_mean_size": 2.3, "mean_absolute_difference_in_changes_between_members_as_percent_of_their_mean_size": 9.7}}}, {"quantity": "the saddle's energy from the gas, in eV", "methods_and_checks": ["Plane-wave PAW DFT on slabs in VASP 6.6.1, with no zero-point terms. A learned potential proposed the structures, r²SCAN+rVV10 converged them, and any other method is a single point on those. Where 17 saddles from the same search were set against experiments, mostly for small molecules on silicon and metals, r²SCAN+rVV10's energy from the gas was off by 0.38 eV on average (70% of their mean size), and too low in 16. Against seven measured activation energies of eliminations from silanes, halodisilanes and germanes in the gas, r²SCAN+rVV10 with zero-point terms was off by 0.18 eV on average (8%), and missed our mark on the changes between like reactions (0.28 eV off, or about 100% of their mean size). On those molecules ωB97M-V (7%) and CCSD(T) (5%) met our marks. The highest step of one atom's removal didn't predict the measured activation energies of eight whole etches of Si and SiO₂, and missed our mark. Three of those, all by halogens or their atoms, had a stage for which no path to a stable product was found, and the other five were off by 0.8 eV on average (about 80%). These checks, and any counts of repeated searches, are from calculations in our DFT code, another code. The quickest 26 of 28 steps that were searched afresh in both codes had the same sort of outcome, though in one a search found only a part of the path. Their r²SCAN+rVV10 barriers and other energies differed by a mean 0.018 eV (under 2%), and by at most 0.05 eV but for two reaction energies (0.13 and 0.28 eV), whose searches probably found different products. The other 2 weren't compared. RPBE has no dispersion term, so can put a state that dispersion binds, as it does a large adsorbed molecule, far too high. The methods' agreement is therefore also counted without it. A value “on a cluster” is a hybrid's on the slab, corrected to the named method on a cluster that is cut from it, and so isn't independent of that hybrid's."], "members": [{"member": "α-cristobalite SiO₂(101) with 4.9 OCH₃ per nm²; site 1; (*O)₃Si(OCH₃); bond to OCH₃", "r²SCAN+rVV10": 0.91, "CCSD(T) on a cluster": 1.14, "HSE06-D3(BJ)": 1.0, "rev-vdW-DF2": 0.92, "RPBE": 1.7, "ωB97M-V on a cluster": 1.0}, {"member": "α-cristobalite SiO₂(101) with 4.9 single silanols per nm²; site 1; (*O)₃Si(OCH₃); bond to OCH₃", "r²SCAN+rVV10": 0.71, "CCSD(T) on a cluster": 0.92, "HSE06-D3(BJ)": 0.79, "rev-vdW-DF2": 0.72, "RPBE": 1.32, "ωB97M-V on a cluster": 0.76}, {"member": "β-Si₃N₄(0001) with 6.0 NH₂ and 6.0 NH per nm²; site 1; (*N)₂(*NH)Si(OCH₃); bond to OCH₃", "note": "Its own record lists a doubt. Its saddle is very loose, or another motion's. In its adsorbed complex a proton is shared or has passed to a base.", "r²SCAN+rVV10": 1.25, "CCSD(T) on a cluster": 1.61, "HSE06-D3(BJ)": 1.3, "rev-vdW-DF2": 1.14, "RPBE": 1.37, "ωB97M-V on a cluster": 1.41}], "agreement": {"margin": 0.03, "all methods but CCSD(T) on a cluster and RPBE and ωB97M-V on a cluster": {"on_each_member's_sign": {"agree": 3, "disagree": 0}, "on_each_pair's_order": {"agree": 3, "disagree": 0}}, "all methods": {"on_each_member's_sign": {"agree": 3, "disagree": 0}, "on_each_pair's_order": {"agree": 2, "disagree": 1}}, "HSE06-D3(BJ) against r²SCAN+rVV10": {"on_each_member's_sign": {"agree": 3, "disagree": 0}, "on_each_pair's_order": {"agree": 3, "disagree": 0}, "mean_difference": 0.0733, "mean_absolute_difference_as_percent_of_the_mean_size": 7.7, "mean_absolute_difference_in_changes_between_members_as_percent_of_their_mean_size": 7.4}, "rev-vdW-DF2 against r²SCAN+rVV10": {"on_each_member's_sign": {"agree": 3, "disagree": 0}, "on_each_pair's_order": {"agree": 3, "disagree": 0}, "mean_difference": -0.03, "mean_absolute_difference_as_percent_of_the_mean_size": 4.5, "mean_absolute_difference_in_changes_between_members_as_percent_of_their_mean_size": 22.2}, "CCSD(T) on a cluster against r²SCAN+rVV10": {"on_each_member's_sign": {"agree": 3, "disagree": 0}, "on_each_pair's_order": {"agree": 3, "disagree": 0}, "mean_difference": 0.267, "mean_absolute_difference_as_percent_of_the_mean_size": 27.9, "mean_absolute_difference_in_changes_between_members_as_percent_of_their_mean_size": 27.8}, "RPBE against r²SCAN+rVV10": {"on_each_member's_sign": {"agree": 3, "disagree": 0}, "on_each_pair's_order": {"agree": 2, "disagree": 1}, "mean_difference": 0.507, "mean_absolute_difference_as_percent_of_the_mean_size": 53.0, "mean_absolute_difference_in_changes_between_members_as_percent_of_their_mean_size": 124.1}, "ωB97M-V on a cluster against r²SCAN+rVV10": {"on_each_member's_sign": {"agree": 3, "disagree": 0}, "on_each_pair's_order": {"agree": 3, "disagree": 0}, "mean_difference": 0.1, "mean_absolute_difference_as_percent_of_the_mean_size": 10.5, "mean_absolute_difference_in_changes_between_members_as_percent_of_their_mean_size": 20.4}}}, {"quantity": "the adsorption energy, in eV", "methods_and_checks": ["Plane-wave PAW DFT on slabs in VASP 6.6.1, with no zero-point terms. A learned potential proposed the structures, r²SCAN+rVV10 converged them, and any other method is a single point on those. Where 17 saddles from the same search were set against experiments, mostly for small molecules on silicon and metals, r²SCAN+rVV10's energy from the gas was off by 0.38 eV on average (70% of their mean size), and too low in 16. Against seven measured activation energies of eliminations from silanes, halodisilanes and germanes in the gas, r²SCAN+rVV10 with zero-point terms was off by 0.18 eV on average (8%), and missed our mark on the changes between like reactions (0.28 eV off, or about 100% of their mean size). On those molecules ωB97M-V (7%) and CCSD(T) (5%) met our marks. The highest step of one atom's removal didn't predict the measured activation energies of eight whole etches of Si and SiO₂, and missed our mark. Three of those, all by halogens or their atoms, had a stage for which no path to a stable product was found, and the other five were off by 0.8 eV on average (about 80%). These checks, and any counts of repeated searches, are from calculations in our DFT code, another code. The quickest 26 of 28 steps that were searched afresh in both codes had the same sort of outcome, though in one a search found only a part of the path. Their r²SCAN+rVV10 barriers and other energies differed by a mean 0.018 eV (under 2%), and by at most 0.05 eV but for two reaction energies (0.13 and 0.28 eV), whose searches probably found different products. The other 2 weren't compared. RPBE has no dispersion term, so can put a state that dispersion binds, as it does a large adsorbed molecule, far too high. The methods' agreement is therefore also counted without it. A value “on a cluster” is a hybrid's on the slab, corrected to the named method on a cluster that is cut from it, and so isn't independent of that hybrid's."], "members": [{"member": "α-cristobalite SiO₂(101) with 4.9 OCH₃ per nm²; site 1; (*O)₃Si(OCH₃); bond to OCH₃", "r²SCAN+rVV10": -0.37, "CCSD(T) on a cluster": -0.28, "HSE06-D3(BJ)": -0.33, "rev-vdW-DF2": -0.33, "RPBE": 0.07, "ωB97M-V on a cluster": -0.28}, {"member": "α-cristobalite SiO₂(101) with 4.9 single silanols per nm²; site 1; (*O)₃Si(OCH₃); bond to OCH₃", "r²SCAN+rVV10": -0.5, "CCSD(T) on a cluster": -0.38, "HSE06-D3(BJ)": -0.49, "rev-vdW-DF2": -0.45, "RPBE": -0.12, "ωB97M-V on a cluster": -0.4}, {"member": "β-Si₃N₄(0001) with 6.0 NH₂ and 6.0 NH per nm²; site 1; (*N)₂(*NH)Si(OCH₃); bond to OCH₃", "note": "Its own record lists a doubt. In its adsorbed complex a proton is shared or has passed to a base.", "r²SCAN+rVV10": -1.09, "CCSD(T) on a cluster": -0.94, "HSE06-D3(BJ)": -1.1, "rev-vdW-DF2": -1.01, "RPBE": -0.57, "ωB97M-V on a cluster": -0.99}], "agreement": {"margin": 0.03, "all methods but CCSD(T) on a cluster and RPBE and ωB97M-V on a cluster": {"on_each_member's_sign": {"agree": 3, "disagree": 0}, "on_each_pair's_order": {"agree": 3, "disagree": 0}}, "all methods": {"on_each_member's_sign": {"agree": 2, "disagree": 1}, "on_each_pair's_order": {"agree": 3, "disagree": 0}}, "HSE06-D3(BJ) against r²SCAN+rVV10": {"on_each_member's_sign": {"agree": 3, "disagree": 0}, "on_each_pair's_order": {"agree": 3, "disagree": 0}, "mean_difference": 0.0133, "mean_absolute_difference_as_percent_of_the_mean_size": 3.1, "mean_absolute_difference_in_changes_between_members_as_percent_of_their_mean_size": 6.9}, "rev-vdW-DF2 against r²SCAN+rVV10": {"on_each_member's_sign": {"agree": 3, "disagree": 0}, "on_each_pair's_order": {"agree": 3, "disagree": 0}, "mean_difference": 0.0567, "mean_absolute_difference_as_percent_of_the_mean_size": 8.7, "mean_absolute_difference_in_changes_between_members_as_percent_of_their_mean_size": 5.6}, "CCSD(T) on a cluster against r²SCAN+rVV10": {"on_each_member's_sign": {"agree": 3, "disagree": 0}, "on_each_pair's_order": {"agree": 3, "disagree": 0}, "mean_difference": 0.12, "mean_absolute_difference_as_percent_of_the_mean_size": 18.4, "mean_absolute_difference_in_changes_between_members_as_percent_of_their_mean_size": 8.3}, "RPBE against r²SCAN+rVV10": {"on_each_member's_sign": {"agree": 2, "disagree": 1}, "on_each_pair's_order": {"agree": 3, "disagree": 0}, "mean_difference": 0.447, "mean_absolute_difference_as_percent_of_the_mean_size": 68.4, "mean_absolute_difference_in_changes_between_members_as_percent_of_their_mean_size": 19.4}, "ωB97M-V on a cluster against r²SCAN+rVV10": {"on_each_member's_sign": {"agree": 3, "disagree": 0}, "on_each_pair's_order": {"agree": 3, "disagree": 0}, "mean_difference": 0.0967, "mean_absolute_difference_as_percent_of_the_mean_size": 14.8, "mean_absolute_difference_in_changes_between_members_as_percent_of_their_mean_size": 1.4}}}, {"quantity": "the reaction energy, in eV", "methods_and_checks": ["Plane-wave PAW DFT on slabs in VASP 6.6.1, with no zero-point terms. A learned potential proposed the structures, r²SCAN+rVV10 converged them, and any other method is a single point on those. Where 17 saddles from the same search were set against experiments, mostly for small molecules on silicon and metals, r²SCAN+rVV10's energy from the gas was off by 0.38 eV on average (70% of their mean size), and too low in 16. Against seven measured activation energies of eliminations from silanes, halodisilanes and germanes in the gas, r²SCAN+rVV10 with zero-point terms was off by 0.18 eV on average (8%), and missed our mark on the changes between like reactions (0.28 eV off, or about 100% of their mean size). On those molecules ωB97M-V (7%) and CCSD(T) (5%) met our marks. The highest step of one atom's removal didn't predict the measured activation energies of eight whole etches of Si and SiO₂, and missed our mark. Three of those, all by halogens or their atoms, had a stage for which no path to a stable product was found, and the other five were off by 0.8 eV on average (about 80%). These checks, and any counts of repeated searches, are from calculations in our DFT code, another code. The quickest 26 of 28 steps that were searched afresh in both codes had the same sort of outcome, though in one a search found only a part of the path. Their r²SCAN+rVV10 barriers and other energies differed by a mean 0.018 eV (under 2%), and by at most 0.05 eV but for two reaction energies (0.13 and 0.28 eV), whose searches probably found different products. The other 2 weren't compared. RPBE has no dispersion term, so can put a state that dispersion binds, as it does a large adsorbed molecule, far too high. The methods' agreement is therefore also counted without it. A value “on a cluster” is a hybrid's on the slab, corrected to the named method on a cluster that is cut from it, and so isn't independent of that hybrid's."], "members": [{"member": "α-cristobalite SiO₂(101) with 4.9 OCH₃ per nm²; site 1; (*O)₃Si(OCH₃); bond to OCH₃", "note": "It's to the lowest product found. The path's own is +0.29 eV in r²SCAN+rVV10.", "r²SCAN+rVV10": 0.23, "HSE06-D3(BJ)": 0.16, "rev-vdW-DF2": 0.21, "RPBE": 0.02}, {"member": "α-cristobalite SiO₂(101) with 4.9 single silanols per nm²; site 1; (*O)₃Si(OCH₃); bond to OCH₃", "r²SCAN+rVV10": 0.25, "CCSD(T) on a cluster": 0.28, "HSE06-D3(BJ)": 0.17, "rev-vdW-DF2": 0.24, "RPBE": 0.06, "ωB97M-V on a cluster": 0.23}, {"member": "β-Si₃N₄(0001) with 6.0 NH₂ and 6.0 NH per nm²; site 1; (*N)₂(*NH)Si(OCH₃); bond to OCH₃", "note": "Its own record lists a doubt. In its adsorbed complex a proton is shared or has passed to a base.", "r²SCAN+rVV10": 0.09, "CCSD(T) on a cluster": 0.11, "HSE06-D3(BJ)": -0.01, "rev-vdW-DF2": 0.05, "RPBE": -0.2, "ωB97M-V on a cluster": 0.06}], "agreement": {"margin": 0.03, "all methods but RPBE and CCSD(T) on a cluster and ωB97M-V on a cluster": {"on_each_member's_sign": {"agree": 2, "disagree": 0, "too_close_to_tell": 1}, "on_each_pair's_order": {"agree": 2, "disagree": 0, "too_close_to_tell": 1}}, "all methods": {"on_each_member's_sign": {"agree": 1, "disagree": 1, "too_close_to_tell": 1}, "on_each_pair's_order": {"agree": 2, "disagree": 0, "too_close_to_tell": 1}}, "HSE06-D3(BJ) against r²SCAN+rVV10": {"on_each_member's_sign": {"agree": 2, "disagree": 0, "too_close_to_tell": 1}, "on_each_pair's_order": {"agree": 2, "disagree": 0, "too_close_to_tell": 1}, "mean_difference": -0.0833, "mean_absolute_difference_as_percent_of_the_mean_size": 43.9, "mean_absolute_difference_in_changes_between_members_as_percent_of_their_mean_size": 18.7}, "rev-vdW-DF2 against r²SCAN+rVV10": {"on_each_member's_sign": {"agree": 3, "disagree": 0}, "on_each_pair's_order": {"agree": 2, "disagree": 0, "too_close_to_tell": 1}, "mean_difference": -0.0233, "mean_absolute_difference_as_percent_of_the_mean_size": 12.3, "mean_absolute_difference_in_changes_between_members_as_percent_of_their_mean_size": 18.7}, "RPBE against r²SCAN+rVV10": {"on_each_member's_sign": {"agree": 1, "disagree": 1, "too_close_to_tell": 1}, "on_each_pair's_order": {"agree": 2, "disagree": 0, "too_close_to_tell": 1}, "mean_difference": -0.23, "mean_absolute_difference_as_percent_of_the_mean_size": 121.1, "mean_absolute_difference_in_changes_between_members_as_percent_of_their_mean_size": 62.5}, "CCSD(T) on a cluster against r²SCAN+rVV10": {"on_each_member's_sign": {"agree": 2, "disagree": 0}, "on_each_pair's_order": {"agree": 1, "disagree": 0}, "mean_difference": 0.025, "mean_absolute_difference_as_percent_of_the_mean_size": 14.7, "mean_absolute_difference_in_changes_between_members_as_percent_of_their_mean_size": 6.3}, "ωB97M-V on a cluster against r²SCAN+rVV10": {"on_each_member's_sign": {"agree": 2, "disagree": 0}, "on_each_pair's_order": {"agree": 1, "disagree": 0}, "mean_difference": -0.025, "mean_absolute_difference_as_percent_of_the_mean_size": 14.7, "mean_absolute_difference_in_changes_between_members_as_percent_of_their_mean_size": 6.3}}}]}